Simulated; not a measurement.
{"formula": "MnNi4Zn", "space_group": "C2/m", "property": "relaxed structure and formation energy", "method": {"name": "r²SCAN", "program": "dft", "known_error": "On magnetic metals in our tests, it missed measured formation enthalpies by 0.08 eV per atom and volumes by 2% on average. Its competing phases and elements may have used any of our builds. Put on one zero, their energies agreed within 0.13 meV per atom in nine of ten, but about one magnetic run in fifty ended in another state."}, "notes": ["A learned potential took the relaxation's first steps, and DFT finished it. No distortion of lower symmetry was looked for, except any that an order of spins or orbitals brings, so the crystal may be unstable against one.", "The hull is built from a list of measured and predicted phases of these elements, in the same method. Most of those were relaxed by a learned potential and then loosely by DFT, which in a few left the potential's cell as it was.", "In our tests the cohesive energies of 22 transition metals missed by 0.4 eV per atom on average, and a compound carries its elements' errors in proportion.", "The states at the Fermi level are averaged over about 0.1 eV.", "A label such as Ni1 counts that element's sites, in the structure's order.", "The formation energy is relative to antiferromagnetic δ-Mn (lower in r²SCAN than its usual form), ferromagnetic fcc Ni and hcp Zn.", "Our list of phases has no other structure of this formula, so none was compared.", "A non-collinear magnetic order, of which none was calculated, may be lower.", "r²SCAN can give a metal moments that are too large, or that the real one lacks, and can choose the wrong order."], "caution": "Some of these results are doubtful; see the notes after them.", "structure": {"cell": {"a": 8.107, "b": 3.457, "c": 5.134, "beta": 108.69}, "sites": [["Mn", "2a", 0, 0, 0], ["Ni", "4i", 0.3334, 0, 0.1703], ["Ni", "4i", 0.3329, 0, 0.665], ["Zn", "2c", 0, 0, 0.5]], "relaxed_in": "r²SCAN", "before_relaxation": {"source": "a calculated one from the Alexandria database", "space_group": "C2/m", "cell": {"a": 8.151, "b": 3.506, "c": 5.152, "beta": 109.71}, "sites": [["Mn", "2a", 0, 0, 0], ["Ni", "4i", 0.332, 0, 0.1657], ["Ni", "4i", 0.333, 0, 0.6694], ["Zn", "2c", 0, 0, 0.5]]}}, "values": {"formation_energy_eV_per_atom": -0.119, "energy_above_hull_meV_per_atom": 101, "cohesive_energy_eV_per_atom": 4.0, "band_gap_eV": 0.0, "states_at_fermi_level_per_eV_per_atom": 0.71, "unenhanced_sommerfeld_coefficient_mJ_per_K2_per_mol_of_atoms": 1.68, "density_g_per_cm3": 8.65, "volume_Å3_per_atom": 11.36, "magnetic_order": "ferromagnetic", "kind_of_order_is_decided_in_this_method": false, "net_moment_μB_per_formula_unit": 5.45, "dimensions_of_bonding": 3, "is_polar": false, "nearest_neighbours_Å": {"Ni–Ni": 2.49, "Ni–Zn": 2.49, "Mn–Ni": 2.51}, "neighbours": {"Mn": "10 Ni (4 at 2.51, 4 at 2.52 and 2 at 2.56 Å) and 2 Zn at 2.57 Å [cuboctahedron]", "Ni1": "2 Zn at 2.49 Å, 7 Ni at 2.50 to 2.59 Å and 3 Mn (2 at 2.52 and 1 at 2.56 Å) [cuboctahedron]", "Ni2": "7 Ni at 2.49 to 2.59 Å, 3 Zn (2 at 2.50 and 1 at 2.56 Å) and 2 Mn at 2.51 Å [cuboctahedron]", "Zn": "10 Ni (4 at 2.49, 4 at 2.50 and 2 at 2.56 Å) and 2 Mn at 2.57 Å [cuboctahedron]"}, "shortest_distances_of_other_pairs_Å": {"Mn–Mn": 3.46, "Zn–Zn": 3.46}, "lowest_mixture_of_other_formulas": [{"formula": "MnNi3", "space_group": "Pm-3m", "share_of_atoms": 0.667, "formation_energy_eV_per_atom": -0.203, "structure_is_from": "the Materials Project"}, {"formula": "NiZn", "space_group": "P4/mmm", "share_of_atoms": 0.333, "formation_energy_eV_per_atom": -0.254, "structure_is_from": "the Materials Project"}], "energy_above_that_mixture_meV_per_atom": 101}, "notes_on_the_results": {"notes": ["The magnetic order is undecided, since the lowest states are too close to rank with confidence."]}, "run_times": {"relaxation_and_ground_state": ["The learned potential PET-OMat, first guess at the structure, which DFT may not use (6 atoms): 8 s on 4 vCPUs (AMD EPYC).", "r²SCAN single point, 3 runs (6 atoms, spin-polarised): from 8 s (135 k-points) to 25 s (672 k-points, light settings) on 4 vCPUs (AMD EPYC), summing to 53 s.", "r²SCAN single point, 13 runs (spin-polarised): from 8 s (6 atoms, 768 k-points, light settings) to 76 s (24 atoms, 220 k-points, light settings) on 16 vCPUs (AMD EPYC), summing to 5.1 min.", "r²SCAN relaxation, 2 runs (spin-polarised): 16 s (6 atoms, 576 k-points, 7 steps) and 19 s (12 atoms, 288 k-points, 6 steps) on 16 vCPUs (AMD EPYC).", "r²SCAN single point with band energies, 2 runs (6 atoms, 1,470 k-points, bands at 430 k-points, spin-polarised): 20 to 21 s each on 16 vCPUs (AMD EPYC).", "Together these used 1.8 vCPU-hours."]}}